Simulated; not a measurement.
{"formula": "Pd9Ga2Bi", "space_group": "P4/mmm", "property": "electric field gradients and quadrupole couplings", "method": {"name": "r²SCAN", "program": "our DFT code", "known_error": "In our tests on 74 crystals, 83 quadrupole couplings of various elements lay typically 10% from the measured ones, and within 25% four times in five, though small ones can be far off."}, "notes": ["The gradients are for atoms at rest. Vzz is the tensor's principal value of largest size. A coupling is the size of eQVzz/h, for the isotope's tabulated quadrupole moment Q (Stone, IAEA, INDC(NDS)-0833, 2021, and for Bi arXiv:2503.19488). A site's number counts its element's sites in the structure's order. The gradients are calculated with harder PAW data than usual, which can change the gradients at elements other than Bi by about a tenth.", "Spin–orbit coupling is left out, which can move the gradients at and beside Bi. In our tests it moved some heavy elements' by next to nothing, and Bi's in Bi₂Se₃ by over half."], "caution": "Some of these results are doubtful; see the notes after them.", "values": {"sites": {"Pd1": {"Vzz_1e21_V_per_m2": -10.1, "asymmetry": 0.0, "isotope": "105Pd", "quadrupole_coupling_size_MHz": 162, "highest_NQR_line_MHz": 48.5}, "Pd2": {"Vzz_1e21_V_per_m2": -5.74, "asymmetry": 0.19, "isotope": "105Pd", "quadrupole_coupling_size_MHz": 91.6, "highest_NQR_line_MHz": 27.3}, "Pd3": {"Vzz_1e21_V_per_m2": -4.86, "asymmetry": 0.0, "isotope": "105Pd", "quadrupole_coupling_size_MHz": 77.6, "highest_NQR_line_MHz": 23.3}, "Pd4": {"Vzz_1e21_V_per_m2": -7.21, "asymmetry": 0.15, "isotope": "105Pd", "quadrupole_coupling_size_MHz": 115, "highest_NQR_line_MHz": 34.4}, "Ga": {"Vzz_1e21_V_per_m2": -0.17, "asymmetry": 0.0, "isotope": "69Ga", "quadrupole_coupling_size_MHz": 0.714, "highest_NQR_line_MHz": 0.357}, "Bi": {"Vzz_1e21_V_per_m2": 8.78, "asymmetry": 0.0, "Vzz_axis": "along c", "isotope": "209Bi", "quadrupole_coupling_size_MHz": 89.5, "highest_NQR_line_MHz": 14.9}}}, "structure": {"cell": {"a": 3.981, "c": 11.731}, "sites": [["Pd", "1a", 0, 0, 0], ["Pd", "2e", 0, 0.5, 0.5], ["Pd", "2g", 0, 0, 0.3395], ["Pd", "4i", 0, 0.5, 0.1808], ["Ga", "2h", 0.5, 0.5, 0.3438], ["Bi", "1c", 0.5, 0.5, 0]], "relaxed_in": "r²SCAN", "starting_structure": "a calculated one from the Alexandria database"}, "ground_state": {"method": "r²SCAN", "program": "our DFT code", "energy_above_hull_meV_per_atom": 32, "magnetic_order": "none"}, "notes_on_the_results": {"notes": ["By Löwdin's projections, Bi's p orbital along the axis of Vzz holds 0.96 electrons, and the two across it 0.99 each on average. These counts move charge from anions to cations, so they compare only between sites with like neighbours, and to about 0.03 electron. In our tests an imbalance of under 0.2 electron followed the gradient poorly.", "The gradient at Pd1, Pd2, Pd3 and Pd4 is what is left of large parts that cancel. In our repeats of gradients over 0.3 × 10²¹ V/m² that passed our other checks, our DFT code's and VASP's sizes differed by over a quarter at 3 of 36 sites of Pd and 12 of 55 of Pt.", "At Pd1, Pd2, Pd3, Pd4 and Ga, a coarser mesh of k-points may change the gradient by up to a quarter, or by 0.04 × 10²¹ V/m² where it is small."]}, "run_times": {"this_property": ["Our DFT code, r²SCAN single point with electric field gradients (12 atoms, 1,014 k-points, 800 eV cutoff): 35 s on 16 vCPUs (AMD EPYC).", "Our DFT code, r²SCAN single point with electric field gradients (12 atoms, 486 k-points, 800 eV cutoff): 66 s on 4 vCPUs (AMD EPYC).", "Our DFT code, r²SCAN single point (12 atoms, 486 k-points): 24 s on 4 vCPUs (AMD EPYC).", "Together these used 15 vCPU-minutes."]}}